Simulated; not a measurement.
{"formula": "CoGaO3", "space_group": "R-3", "property": "band gap under pressure", "method": {"name": "r²SCAN+U (U = 2.3 eV on Co), from cells of slightly less and more volume with the shape and atoms relaxed, at 0 K", "program": "dft", "known_error": "In our tests of r²SCAN on nine mostly stiff crystals without moments, the gap's dE/d ln V was on average 1.0 eV from the measured one and its dE/dP 7 meV per GPa, though a soft crystal's error per GPa can be many times that."}, "notes": ["The remaining notes are on the crystal's structure and ground state.", "In a compound of low-spin Fe, Co or Ni without moments, the gap in r²SCAN+U can be too wide as well as too narrow."], "structure": {"cell": {"a": 4.884, "c": 13.201}, "sites": [["Co", "6c", 0, 0, 0.1569], ["Ga", "6c", 0, 0, 0.3605], ["O", "18f", 0.0096, 0.3073, 0.7518]], "relaxed_in": "r²SCAN+U (U = 2.3 eV on Co)", "starting_structure": "a calculated one from the Alexandria database"}, "values": {"gap_slope_with_pressure_meV_per_GPa": 10.9, "gap_slope_with_log_volume_eV": -2.72, "least_direct_gap_slope_with_log_volume_eV": -2.88, "hydrostatic_bulk_modulus_GPa": 249}, "ground_state": {"method": "r²SCAN+U", "program": "dft", "energy_above_hull_meV_per_atom": 48, "band_gap_eV": 2.82, "magnetic_order": "none"}, "notes_on_the_results": {"notes": ["With 2% less and more volume (steps of 0.02 in ln V), and the shape and atoms relaxed, the pressure changes by +5.21 and −4.76 GPa, which is a bulk modulus of 249 GPa. Each 1% of volume changes a by 0.30% and c by 0.39%.", "The r²SCAN+U gap changes by +55 meV when squeezed and by −54 meV when stretched, so dE/d ln V is −2.72 eV and dE/dP is 10.9 meV per GPa.", "The least direct gap changes by +57 meV when squeezed and by −58 meV when stretched, so its dE/d ln V is −2.88 eV and its dE/dP is 11.5 meV per GPa."]}, "run_times": {"this_property": ["r²SCAN+U relaxation in a fixed cell, 5 runs (10 atoms, 432 k-points): from 6 s (1 step) to 9 s (4 steps) on 16 vCPUs (AMD EPYC), summing to 38 s.", "r²SCAN+U single point with band energies, 3 runs (10 atoms, 432 k-points, bands at 45 k-points): 10 to 15 s each on 4 vCPUs (AMD EPYC), summing to 39 s.", "Together these used 13 vCPU-minutes."]}}